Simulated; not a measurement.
{"formula": "C8H20Cl3NPd", "space_group": "Immm", "property": "effective masses", "method": {"name": "r²SCAN+rVV10 without spin–orbit coupling or phonons, as the bare bands' conductivity masses, averaged over each edge's carriers at 300 K", "program": "The DFT code and BoltzTraP2 26.3.1"}, "notes": ["A carrier's mass is the harmonic mean over directions.", "The distance to the next band is the least at one k-point, among the states within 0.1 eV of the edge.", "A density-of-states mass gives the effective density of states at 300 K, and can lie under the conductivity mass where a band isn't parabolic.", "Values are capped at 50 mₑ. A heavier mass is only rough, and the interpolation's noise can make it far too light.", "Coordinates of k are in the reciprocal axes of the conventional cell."], "caution": "Some of these results are doubtful; see the notes after them.", "structure": {"cell": {"a": 8.648, "b": 12.144, "c": 12.825}, "sites": [["N", "4i", 0, 0, 0.2494], ["H", "8l", 0, 0.2727, 0.3272], ["H", "8m", 0.379, 0, 0.1652], ["H", "16o", 0.1016, 0.0911, 0.3701], ["H", "16o", 0.1021, 0.2227, 0.2178], ["H", "16o", 0.1245, 0.0724, 0.1275], ["H", "16o", 0.184, 0.4271, 0.2241], ["Pd", "4g", 0, 0.3601, 0], ["C", "8l", 0, 0.0997, 0.3206], ["C", "8l", 0, 0.21, 0.2662], ["C", "8m", 0.138, 0, 0.1769], ["C", "8m", 0.2947, 0, 0.2284], ["Cl", "4f", 0.1836, 0.5, 0], ["Cl", "8n", 0.1966, 0.2337, 0]], "relaxed_in": "r²SCAN+rVV10", "starting_structure": "a measured one from the Crystallography Open Database"}, "values": {"electron_mass_mₑ": 19, "electron_masses_by_direction_mₑ": {"along a": 7.2, "along b": 49, "along c": "over 50"}, "electron_density_of_states_mass_mₑ": 12, "effective_density_of_conduction_states_at_300_K_per_cm3": 9.8e+20, "conduction_bottom_at": "zone-boundary point k = (0.5, 0, 0.5)", "distance_to_the_next_conduction_band_eV": 0.11, "hole_mass_mₑ": "over 50", "hole_masses_by_direction_mₑ": {"along b": 38, "along a": "over 50", "along c": "over 50"}, "hole_density_of_states_mass_mₑ": 18, "effective_density_of_valence_states_at_300_K_per_cm3": 1.8e+21, "valence_top_at": "zone-boundary point k = (0, 0.5, 0.5)", "distance_to_the_next_valence_band_eV": 0.03}, "ground_state": {"method": "r²SCAN+rVV10", "program": "dft", "energy_above_hull_meV_per_atom": 73, "magnetic_order": "none"}, "notes_on_the_results": {"notes": ["Electrons, whose edge lies at the zone-boundary point k = (0.5, 0, 0.5): 7.15 mₑ along a, 49.4 along b and 670 along c, with a harmonic mean of 18.6. Their density-of-states mass, with all bands and valleys, is 11.5 mₑ. At the edge's own wavevector, the next band lies 0.16 eV higher. Among the states within 0.1 eV of the edge, that vertical distance falls to about 0.11 eV.", "Holes, whose edge lies at the zone-boundary point k = (0, 0.5, 0.5): 38.4 mₑ along b, 64 along a and 1000 along c, with a harmonic mean of 70. Their density-of-states mass, with all bands and valleys, is 17.5 mₑ. At the edge's own wavevector, the next band lies 0.06 eV lower. Among the states within 0.1 eV of the edge, that vertical distance falls to about 0.03 eV.", "The gap of these bands, 1.93 eV, is well under HSE06's with spin–orbit coupling, 3.32, so their edges may be other states than the real ones, or have other shapes.", "The remaining notes are on the crystal's structure and ground state.", "Its volume ends 6% smaller than in the measured structure from which it began. The calculation leaves out thermal and zero-point expansion.", "In our tests on crystals of molecules, so narrow a gap in r²SCAN+rVV10 was typically 25 to 40% narrower than HSE06's."], "on_the_method": {"known_error": "We have no test on crystals of molecules or on bands as narrow as its electrons' and holes', whose masses depend strongly on the functional, and whose real carriers often hop as small polarons."}}, "run_times": {"this_property": ["r²SCAN+rVV10 single point with band energies, 5 runs (66 atoms, 3×3×3 k-mesh): from 8 s (bands at 2 k-points) to 60 s (bands at 320 k-points) on 16 vCPUs, summing to 2.8 min.", "BoltzTraP2, band interpolation and Boltzmann transport (66 atoms, 8 bands, 75 irreducible k-points): 3 s on 4 vCPUs (Intel Xeon).", "Together these used 44 vCPU-minutes."]}}